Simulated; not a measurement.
{"formula": "PtAuTeO6", "space_group": "C2/c", "property": "Bader charges", "method": {"name": "r²SCAN, with Bader's analysis of the density", "program": "our DFT code", "known_error": "In our tests on over 100 crystals, our DFT code's and VASP's mean charges of an element differed by 0.01 e in the median, and by about 0.3 e at most, in perchlorates, where our DFT code's match a calculation with all the electrons."}, "notes": ["A Bader charge is not an oxidation state: in a salt it's usually smaller, and in an alloy it also counts how the atoms share the space.", "Our own script averages the atoms' charges, and gives any maximum of the density on a bond between two like atoms of a non-metal or metalloid to those atoms.", "The values leave out spin–orbit coupling.", "The remaining notes are on the crystal's structure and ground state.", "r²SCAN can choose the wrong magnetic order, or give one to a crystal that really has none."], "caution": "The crystal's structure or ground state is in some doubt; see the notes after the results.", "values": {"mean_charges_e": {"Pt": 1.66, "Au": 1.11, "Te": 3.26, "O": -1.01}, "mean_basin_volumes_Å3": {"Pt": 12.6, "Au": 18.3, "Te": 9.2, "O": 12.5}}, "structure": {"cell": {"a": 5.119, "b": 9.277, "c": 9.695, "beta": 94.05}, "sites": [["Pt", "4e", 0, 0.3737, 0.25], ["Au", "4a", 0, 0, 0], ["Te", "4e", 0, 0.7033, 0.25], ["O", "8f", 0.1548, 0.4595, 0.8604], ["O", "8f", 0.1891, 0.1474, 0.8648], ["O", "8f", 0.2005, 0.2214, 0.3566]], "relaxed_in": "r²SCAN", "starting_structure": "a calculated one from the Alexandria database"}, "ground_state": {"method": "r²SCAN", "program": "our DFT code", "energy_above_hull_meV_per_atom": 57, "magnetic_order": "antiferromagnetic", "kind_of_order_is_decided_in_this_method": false}, "notes_on_the_results": {"notes": ["The remaining notes are on the crystal's structure and ground state.", "The crystal's relaxation began in space group P-31c with 18 atoms in the primitive cell, and didn't keep that symmetry.", "The magnetic order is undecided, since the states that were compared may fill their orbitals differently.", "Against the structure on which the magnetic orders were first compared, the lowest one's relaxation strains the crystal by up to 4.4% and shifts atoms by up to 0.39 Å.", "The ground state's band edges weren't searched for again with spin–orbit coupling, so its gap with that may be too wide.", "Without a U, the gap in r²SCAN of a compound with moments on an open d shell can be several times too narrow."]}, "run_times": {"this_property": ["Our DFT code, r²SCAN single point with Bader charges (36 atoms, 384 k-points, spin-polarised): 2.7 min on 16 vCPUs (AMD EPYC)."]}}